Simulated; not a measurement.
{"formula": "Rb2Ti(BO3)2", "space_group": "R-3m", "property": "band gap", "method": {"name": "HSE06, without phonons or spin–orbit coupling, but for the values that name the coupling", "program": "dft", "known_error": "In our tests on 25 oxides of early transition metals to which it gave 2 to 4 eV, HSE06 missed the measured gap, mostly an edge of absorption, by 0.4 eV on average, and was usually too wide."}, "values": {"band_gap_eV": 3.59, "gap_type": "direct", "valence_top_at": "Γ", "conduction_bottom_at": "Γ", "least_direct_gap_eV": 3.59, "band_gap_with_spin_orbit_eV": 3.59}, "structure": {"cell": {"a": 5.173, "c": 18.343}, "sites": [["Rb", "6c", 0, 0, 0.209], ["Ti", "3a", 0, 0, 0], ["B", "6c", 0, 0, 0.3931], ["O", "18h", 0.1539, 0.8461, 0.6047]], "relaxed_in": "r²SCAN", "starting_structure": "a calculated one from the Alexandria database"}, "ground_state": {"method": "r²SCAN", "program": "dft", "energy_above_hull_meV_per_atom": 24, "band_gap_eV": 2.3, "magnetic_order": "none"}, "notes_on_the_results": {"notes": ["Spin–orbit coupling doesn't change the gap in r²SCAN on this structure, and so is taken not to change HSE06's."]}, "run_times": {"this_property": ["HSE06 single point with band energies (11 atoms, 108 k-points, bands at 3 k-points): 38 s on 16 vCPUs (Intel Xeon).", "r²SCAN+SOC single point with band energies (11 atoms, 108 k-points, with a search for the band edges over many further k-points): 10 s on 16 vCPUs (Intel Xeon).", "Together these used 13 vCPU-minutes.", "Of these, the runs added for a study of the band edges with spin–orbit coupling (methods run: r²SCAN+SOC) used 2.7 vCPU-minutes.", "A calculation may also rest on runs that weren't added for it."]}}